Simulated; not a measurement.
{"material": "Pd₂As on ZnO(000-1)", "family": "contacts to zinc oxide and gallium oxide", "design": {"semiconductor": "ZnO", "face": "(000-1)", "contact": "Pd2As"}, "name": "Pd₂As on ZnO(000-1)", "semiconductor": "ZnO", "semiconductor_face": "(000-1)", "contact": "Pd2As", "contact_structure": "relaxed from COD 9012381", "contact_space_group": "Cmc2_1", "spin": "none, so any magnetic order is left out", "terminating_element": null, "segregated_element": null, "method": "Periodic cells of alternating semiconductor and contact, each with two interfaces and its own orientation of the contact, which takes the strain. The learned potential PET-MAD chose each cell's endings and arrangement. Our DFT code then relaxed all but the semiconductor's middle in r²SCAN (PAW, 480 eV). A barrier joins r²SCAN's Fermi level to the bulk's HSE06 band edges through the electrostatic potential in that middle, with spin–orbit coupling in the valence edge. It is the named face's, and the interface energy is the mean of that face's and the opposite one's. The interface energy is against the bulk semiconductor and the strained contact, whose strain energy is the learned potential's, at the chemical potentials given, which are in the middle of any range that is left free, and against the pure element for any added atoms. That with no reservoir has each cell at the potentials that favour it least, of those that the two crystals allow. A relaxation has settled once its forces are under 0.12 eV/Å and the next step promises under 0.03 eV, or once they are under 0.35 eV/Å and two steps have gained under 0.03 eV.", "check_against_measurements": {"summary": "This method failed its comparison with measurements on such contacts. Against published electron barriers of 28 contacts on ZnO and β-Ga₂O₃, it was 0.57 eV off (root mean square), and 0.28 eV too low on average. The difference between two contacts was 0.75 eV off, which is worse than the 0.25 eV of predicting none, as it makes barriers vary with the metal far more than measured ones do. Compounds and interface energies are unchecked. That comparison came before the search was made to favour stoichiometric faces, and a rerun of most of its cases was still worse than predicting none. The calculated gaps of ZnO and β-Ga₂O₃ are only 2.50 and 4.19 eV, against a measured 3.35 (as quoted in Allen's thesis, University of Canterbury, 2008) and 4.88 (as quoted by Mock et al., Physical Review B 96, 245205, 2017), so hole barriers are probably too low. So these values are this method's, and aren't known to be a real contact's.", "properties": {}}, "notes": ["with one cell, the barrier is that of the arrangement found, and another search could give a different one", "on this polar face the barrier is rough, as the potential's slope in the semiconductor's middle is followed in a straight line to the face", "arsenic's chemical potential is against its layers as r²SCAN relaxed them, which lie much further apart than in grey arsenic", "every interface is clean and at 0 K; the search lets the outer 3 to 4 Å of each crystal mix, which for a reactive metal can take up most or all of the contact, as that may be only 11 Å thick", "the search is short and can miss the lowest arrangement, and the barriers have no image lowering or band bending", "the k-mesh is shifted to leave out the zone's centre, so states at a band's very edge aren't sampled; a negative barrier means that the Fermi level lies in the band, and its size is rough", "VASP supplied the band edges' small steps from the k-mesh to the true extrema, and the spin–orbit shift", "in choosing the cells, any more or less O than a stoichiometric face has was priced at whichever end of the semiconductor's range of chemical potentials favours it least", "the search could add or remove outer atoms, so the element that meets the contact needn't be the one that usually ends this face"], "electron_barrier_eV": 1.26, "hole_barrier_eV": 1.24, "hse06_band_gap_eV": 2.5, "interface_energy_J_per_m2": 1.23, "interface_energy_with_no_reservoir_J_per_m2": 1.23, "values_are": "means over the cells", "cells_without_a_result": 0, "barrier_standard_error_eV": 0.27, "barrier_standard_error_is": "from the 0.27 eV by which such a contact's cells usually scatter", "chemical_potentials_against_the_elements_eV": {"Zn": -1.64, "O": -1.64, "Pd": -0.28, "As": -0.57}, "cells": [{"contact_face": "(001)", "contact_strains_percent": [-0.2, -4.5], "area_angstrom2": 54.5, "formula": "As20O54Pd40Zn54", "electron_barrier_eV": 1.26, "hole_barrier_eV": 1.24, "interface_energy_J_per_m2": 1.23, "rough_electron_barrier_at_the_opposite_face_eV": 0.04, "k_mesh": [4, 4, 1], "largest_force_eV_per_angstrom": 0.096, "relaxation_settled": true, "thickest_mixed_layer_angstrom": 0.0, "contact_atoms": 60, "contact_atoms_over_3.6_angstrom_from_the_semiconductors": 46, "structure_from_the_learned_potential": {"lattice_angstrom": [[-3.239, 5.61, 0.0], [-6.478, -5.61, 0.0], [4.302, 0.588, 40.975]], "species": ["Pd", "Pd", "Pd", "Pd", "Pd", "Pd", "As", "As", "As", "As", "Pd", "Pd", "Zn", "Zn", "Zn", "Zn", "Zn", "Zn", "O", "O", "O", "O", "O", "O", "Zn", "Zn", "Zn", "Zn", "Zn", "Zn", "O", "O", "O", "O", "O", "O", "Zn", "Zn", "Zn", "Zn", "Zn", "Zn", "O", "O", "O", "O", "O", "O", "Zn", "Zn", "Zn", "Zn", "Zn", "Zn", "O", "O", "O", "O", "O", "O", "Zn", "Zn", "Zn", "Zn", "Zn", "Zn", "O", "O", "O", "O", "O", "O", "Zn", "Zn", "Zn", "Zn", "Zn", "Zn", "O", "O", "O", "O", "O", "O", "Zn", "Zn", "Zn", "Zn", "Zn", "Zn", "O", "O", "O", "O", "O", "O", "Zn", "Zn", "Zn", "Zn", "Zn", "Zn", "O", "O", "O", "O", "O", "O", "Zn", "Zn", "Zn", "Zn", "Zn", "Zn", "O", "O", "O", "O", "O", "O", "Pd", "Pd", "Pd", "Pd", "Pd", "Pd", "As", "As", "As", "As", "Pd", "Pd", "Pd", "Pd", "Pd", "Pd", "Pd", "Pd", "As", "As", "As", "As", "Pd", "Pd", "Pd", "Pd", "Pd", "Pd", "Pd", "Pd", "As", "As", "As", "As", "Pd", "Pd", "Pd", "Pd", "Pd", "Pd", "Pd", "Pd", "As", "As", "As", "As", "Pd", "Pd"], "cartesian_positions_angstrom": [[-9.036, 0.406, -15.063], [-7.416, -2.399, -15.063], [-3.92, 3.364, -15.052], [-2.301, 0.56, -15.051], [-6.435, 0.037, -13.55], [-4.816, -2.768, -13.549], [-5.628, 2.374, -13.369], [-4.008, -0.431, -13.369], [-8.596, -1.207, -13.099], [-6.977, -4.012, -13.099], [-2.943, 2.059, -12.778], [-1.324, -0.746, -12.778], [-4.858, -2.792, -10.892], [-6.477, 0.013, -10.892], [-4.821, 2.836, -10.778], [-3.202, 0.031, -10.778], [-1.635, 2.804, -10.606], [-0.016, -0.0, -10.606], [-8.084, 0.955, -10.182], [-6.465, -1.85, -10.182], [-3.246, -1.864, -10.171], [-4.865, 0.941, -10.171], [-1.627, 0.94, -9.986], [-3.247, 3.745, -9.986], [-3.241, -1.865, -8.168], [-4.861, 0.94, -8.168], [-6.462, -1.853, -8.166], [-8.081, 0.952, -8.166], [-1.626, 0.938, -8.009], [-3.245, 3.743, -8.009], [-4.857, -2.796, -7.546], [-6.476, 0.008, -7.546], [-9.686, 0.025, -7.49], [-8.066, -2.78, -7.49], [-4.884, 2.797, -7.509], [-3.264, -0.008, -7.509], [-6.477, 0.004, -5.551], [-4.872, 2.8, -5.52], [-4.857, -2.801, -5.551], [-3.252, -0.005, -5.52], [-8.083, -2.794, -5.501], [0.014, 0.011, -5.5], [-8.084, 0.947, -4.914], [-3.245, -1.87, -4.912], [-6.464, -1.858, -4.914], [-4.864, 0.935, -4.912], [-3.244, 3.741, -4.917], [-1.624, 0.936, -4.916], [-8.097, 0.935, -2.929], [-3.239, -1.87, -2.929], [-6.478, -1.87, -2.929], [-4.858, 0.935, -2.929], [-3.239, 3.74, -2.929], [-1.619, 0.935, -2.929], [-6.478, 0.0, -2.296], [-4.858, 2.805, -2.296], [-4.858, -2.805, -2.296], [-3.239, 0.0, -2.296], [-8.097, -2.805, -2.296], [0.0, 0.0, -2.296], [-6.478, 0.0, -0.316], [-4.858, 2.805, -0.316], [-4.858, -2.805, -0.316], [-3.239, 0.0, -0.316], [-8.097, -2.805, -0.316], [0.0, 0.0, -0.316], [-8.097, 0.935, 0.316], [-3.239, -1.87, 0.316], [-6.478, -1.87, 0.316], [-4.858, 0.935, 0.316], [-3.239, 3.74, 0.316], [-1.619, 0.935, 0.316], [-8.097, 0.935, 2.296], [-3.239, -1.87, 2.296], [-6.478, -1.87, 2.296], [-4.858, 0.935, 2.296], [-3.239, 3.74, 2.296], [-1.619, 0.935, 2.296], [-6.478, 0.0, 2.929], [-4.858, 2.805, 2.929], [-4.858, -2.805, 2.929], [-3.239, 0.0, 2.929], [-8.097, -2.805, 2.929], [0.0, 0.0, 2.929], [-6.482, -0.007, 4.914], [-4.856, 2.802, 4.913], [-4.863, -2.812, 4.914], [-3.237, -0.003, 4.914], [-8.1, -2.811, 4.906], [-0.003, -0.006, 4.906], [-8.105, 0.927, 5.533], [-3.24, -1.874, 5.519], [-6.486, -1.878, 5.533], [-4.86, 0.931, 5.518], [-3.234, 3.739, 5.54], [-1.614, 0.934, 5.54], [-3.216, 3.745, 7.519], [-1.596, 0.94, 7.519], [-4.861, 0.926, 7.501], [-3.242, -1.88, 7.501], [-8.125, 0.911, 7.516], [-6.506, -1.894, 7.516], [-4.869, -2.818, 8.089], [-6.488, -0.012, 8.088], [-4.844, 2.806, 8.086], [-3.225, 0.001, 8.086], [-1.631, 2.79, 8.206], [-3.25, 5.595, 8.206], [-6.497, -0.022, 10.065], [-4.879, -2.828, 10.066], [-4.798, 2.829, 10.058], [-3.177, 0.024, 10.058], [-3.273, 5.577, 10.221], [-1.655, 2.772, 10.221], [-4.843, 0.933, 10.522], [-3.225, -1.873, 10.522], [-6.487, -1.885, 10.658], [-8.106, 0.919, 10.658], [-3.254, 3.719, 10.861], [-1.633, 0.914, 10.861], [-4.773, 0.961, 12.631], [-3.162, -1.845, 12.632], [-6.084, -1.642, 12.749], [-7.689, 1.145, 12.748], [-1.911, 0.743, 13.058], [-3.534, 3.552, 13.058], [-7.861, -2.689, 14.041], [-9.474, 0.118, 14.043], [-6.107, 2.06, 14.326], [-4.492, -0.745, 14.326], [-5.359, -3.109, 15.086], [-6.978, -0.302, 15.094], [-3.882, 1.475, 15.292], [-2.263, -1.326, 15.287], [-1.151, 1.185, 15.888], [-2.772, 3.989, 15.887], [-4.743, -0.891, 16.802], [-6.366, 1.922, 16.801], [-5.763, -3.343, 17.506], [-7.384, -0.54, 17.51], [-2.692, 0.299, 17.632], [-4.311, 3.104, 17.633], [-1.768, 2.698, 18.257], [-0.15, -0.107, 18.258], [-3.157, -1.839, 18.987], [-4.778, 0.964, 18.984], [-6.007, -1.612, 19.312], [-7.627, 1.194, 19.311], [-2.185, 0.592, 20.147], [-3.803, 3.394, 20.147], [-7.838, -2.677, 20.843], [-9.459, 0.128, 20.843], [-4.374, -0.673, 21.024], [-5.994, 2.131, 21.024], [-5.286, -3.066, 21.671], [-6.905, -0.26, 21.67], [-3.87, 1.487, 22.29], [-2.25, -1.318, 22.288], [-1.057, 1.238, 22.732], [-2.676, 4.043, 22.73], [-4.793, -0.913, 23.543], [-6.413, 1.892, 23.542], [-5.714, -3.309, 24.16], [-7.333, -0.504, 24.16], [-2.731, 0.274, 24.406], [-4.351, 3.079, 24.404], [-1.967, 2.583, 25.143], [-0.345, -0.225, 25.143]]}, "structure_relaxed_in_r2scan": {"lattice_angstrom": [[-3.239, 5.61, 0.0], [-6.478, -5.61, 0.0], [4.282, 0.573, 40.997]], "species": ["Pd", "Pd", "Pd", "Pd", "Pd", "Pd", "As", "As", "As", "As", "Pd", "Pd", "Zn", "Zn", "Zn", "Zn", "Zn", "Zn", "O", "O", "O", "O", "O", "O", "Zn", "Zn", "Zn", "Zn", "Zn", "Zn", "O", "O", "O", "O", "O", "O", "Zn", "Zn", "Zn", "Zn", "Zn", "Zn", "O", "O", "O", "O", "O", "O", "Zn", "Zn", "Zn", "Zn", "Zn", "Zn", "O", "O", "O", "O", "O", "O", "Zn", "Zn", "Zn", "Zn", "Zn", "Zn", "O", "O", "O", "O", "O", "O", "Zn", "Zn", "Zn", "Zn", "Zn", "Zn", "O", "O", "O", "O", "O", "O", "Zn", "Zn", "Zn", "Zn", "Zn", "Zn", "O", "O", "O", "O", "O", "O", "Zn", "Zn", "Zn", "Zn", "Zn", "Zn", "O", "O", "O", "O", "O", "O", "Zn", "Zn", "Zn", "Zn", "Zn", "Zn", "O", "O", "O", "O", "O", "O", "Pd", "Pd", "Pd", "Pd", "Pd", "Pd", "As", "As", "As", "As", "Pd", "Pd", "Pd", "Pd", "Pd", "Pd", "Pd", "Pd", "As", "As", "As", "As", "Pd", "Pd", "Pd", "Pd", "Pd", "Pd", "Pd", "Pd", "As", "As", "As", "As", "Pd", "Pd", "Pd", "Pd", "Pd", "Pd", "Pd", "Pd", "As", "As", "As", "As", "Pd", "Pd"], "cartesian_positions_angstrom": [[-9.074, 0.383, -15.072], [-7.454, -2.422, -15.071], [-3.884, 3.369, -15.038], [-2.265, 0.564, -15.038], [-6.457, 0.024, -13.529], [-4.838, -2.782, -13.528], [-5.65, 2.372, -13.38], [-4.031, -0.433, -13.379], [-8.621, -1.221, -13.117], [-7.002, -4.026, -13.116], [-2.948, 2.031, -12.744], [-1.328, -0.774, -12.744], [-4.85, -2.792, -10.923], [-6.47, 0.013, -10.924], [-4.82, 2.834, -10.786], [-3.201, 0.03, -10.786], [-1.625, 2.805, -10.632], [-0.005, 0.0, -10.632], [-8.078, 0.954, -10.179], [-6.458, -1.851, -10.179], [-3.243, -1.864, -10.162], [-4.863, 0.941, -10.162], [-1.621, 0.937, -9.987], [-3.24, 3.742, -9.987], [-3.242, -1.867, -8.177], [-4.861, 0.938, -8.177], [-6.459, -1.854, -8.182], [-8.078, 0.951, -8.182], [-1.624, 0.936, -8.022], [-3.243, 3.741, -8.022], [-4.857, -2.799, -7.537], [-6.476, 0.006, -7.537], [-9.684, 0.022, -7.484], [-8.065, -2.782, -7.484], [-4.882, 2.796, -7.503], [-3.263, -0.009, -7.503], [-6.477, 0.003, -5.554], [-4.872, 2.8, -5.523], [-4.858, -2.802, -5.554], [-3.252, -0.005, -5.523], [-8.083, -2.795, -5.505], [0.014, 0.01, -5.505], [-8.084, 0.945, -4.909], [-3.245, -1.871, -4.908], [-6.465, -1.86, -4.909], [-4.865, 0.934, -4.908], [-3.244, 3.739, -4.913], [-1.624, 0.934, -4.913], [-8.097, 0.935, -2.929], [-3.239, -1.87, -2.929], [-6.478, -1.87, -2.929], [-4.858, 0.935, -2.929], [-3.239, 3.74, -2.929], [-1.619, 0.935, -2.929], [-6.478, 0.0, -2.296], [-4.858, 2.805, -2.296], [-4.858, -2.805, -2.296], [-3.239, 0.0, -2.296], [-8.097, -2.805, -2.296], [0.0, 0.0, -2.296], [-6.478, 0.0, -0.316], [-4.858, 2.805, -0.316], [-4.858, -2.805, -0.316], [-3.239, 0.0, -0.316], [-8.097, -2.805, -0.316], [0.0, 0.0, -0.316], [-8.097, 0.935, 0.316], [-3.239, -1.87, 0.316], [-6.478, -1.87, 0.316], [-4.858, 0.935, 0.316], [-3.239, 3.74, 0.316], [-1.619, 0.935, 0.316], [-8.097, 0.935, 2.296], [-3.239, -1.87, 2.296], [-6.478, -1.87, 2.296], [-4.858, 0.935, 2.296], [-3.239, 3.74, 2.296], [-1.619, 0.935, 2.296], [-6.478, 0.0, 2.929], [-4.858, 2.805, 2.929], [-4.858, -2.805, 2.929], [-3.239, 0.0, 2.929], [-8.097, -2.805, 2.929], [0.0, 0.0, 2.929], [-6.484, -0.007, 4.918], [-4.858, 2.802, 4.918], [-4.865, -2.812, 4.918], [-3.238, -0.002, 4.918], [-8.102, -2.811, 4.908], [-0.005, -0.006, 4.908], [-8.108, 0.926, 5.526], [-3.243, -1.875, 5.512], [-6.489, -1.879, 5.526], [-4.862, 0.93, 5.511], [-3.234, 3.74, 5.534], [-1.615, 0.935, 5.534], [-3.22, 3.745, 7.52], [-1.601, 0.94, 7.52], [-4.866, 0.926, 7.502], [-3.247, -1.879, 7.503], [-8.131, 0.911, 7.516], [-6.512, -1.894, 7.516], [-4.876, -2.819, 8.08], [-6.495, -0.014, 8.08], [-4.849, 2.806, 8.074], [-3.23, 0.001, 8.074], [-1.637, 2.789, 8.201], [-3.256, 5.594, 8.201], [-6.515, -0.026, 10.062], [-4.896, -2.831, 10.063], [-4.816, 2.825, 10.053], [-3.196, 0.02, 10.053], [-3.286, 5.576, 10.222], [-1.666, 2.771, 10.222], [-4.863, 0.928, 10.507], [-3.244, -1.877, 10.506], [-6.501, -1.887, 10.662], [-8.12, 0.917, 10.663], [-3.268, 3.716, 10.846], [-1.648, 0.911, 10.847], [-4.701, 1.007, 12.624], [-3.086, -1.799, 12.623], [-6.004, -1.607, 12.728], [-7.618, 1.19, 12.729], [-1.862, 0.778, 13.081], [-3.483, 3.585, 13.081], [-7.788, -2.643, 14.05], [-9.406, 0.162, 14.052], [-6.079, 2.088, 14.345], [-4.461, -0.719, 14.346], [-5.352, -3.099, 15.076], [-6.972, -0.292, 15.082], [-3.895, 1.481, 15.313], [-2.275, -1.32, 15.309], [-1.158, 1.19, 15.852], [-2.778, 3.992, 15.851], [-4.766, -0.887, 16.809], [-6.388, 1.925, 16.808], [-5.762, -3.353, 17.501], [-7.379, -0.548, 17.504], [-2.688, 0.282, 17.621], [-4.306, 3.086, 17.622], [-1.799, 2.687, 18.246], [-0.18, -0.12, 18.246], [-3.206, -1.874, 18.991], [-4.827, 0.93, 18.989], [-6.039, -1.641, 19.313], [-7.66, 1.166, 19.312], [-2.218, 0.568, 20.159], [-3.836, 3.37, 20.159], [-7.862, -2.693, 20.827], [-9.483, 0.112, 20.826], [-4.389, -0.68, 21.036], [-6.008, 2.124, 21.035], [-5.265, -3.058, 21.685], [-6.884, -0.252, 21.684], [-3.881, 1.487, 22.304], [-2.262, -1.318, 22.302], [-1.039, 1.248, 22.709], [-2.658, 4.054, 22.708], [-4.783, -0.896, 23.594], [-6.404, 1.908, 23.594], [-5.705, -3.319, 24.168], [-7.324, -0.514, 24.168], [-2.708, 0.277, 24.457], [-4.328, 3.081, 24.455], [-1.956, 2.586, 25.136], [-0.334, -0.223, 25.136]]}}], "run_times": ["structure search with the learned potential PET-MAD (168 atoms): 593 s on 16 vCPUs (AMD EPYC).", "r²SCAN relaxation in our DFT code (168 atoms): 177 s on 16 vCPUs (Intel Xeon).", "r²SCAN single point in our DFT code (168 atoms): 1,267 s on 16 vCPUs (Intel Xeon)."]}